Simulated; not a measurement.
{"formula": "Ca5Sn2As6", "space_group": "Pbam", "property": "electric field gradients and quadrupole couplings", "method": {"name": "r²SCAN+rVV10", "program": "dft", "known_error": "In our tests on 74 crystals, 83 quadrupole couplings of various elements lay typically 10% from the measured ones, and within 25% four times in five, though small ones can be far off."}, "notes": ["The gradients are for atoms at rest. Vzz is the tensor's principal value of largest size. A coupling is the size of eQVzz/h, for the isotope's tabulated quadrupole moment Q (Stone, IAEA, INDC(NDS)-0833, 2021). A site's number counts its element's sites in the structure's order.", "Spin–orbit coupling is left out, which can move the gradients at and beside Sn. In our tests it moved some heavy elements' by next to nothing, and Bi's in Bi₂Se₃ by over half."], "caution": "The crystal's structure or ground state is in some doubt; see the notes after the results.", "values": {"sites": {"Ca1": {"Vzz_1e21_V_per_m2": 1.18, "asymmetry": 0.74, "isotope": "43Ca", "quadrupole_coupling_size_MHz": 1.16, "highest_NQR_line_MHz": 0.234}, "Ca2": {"Vzz_1e21_V_per_m2": 0.88, "asymmetry": 0.52, "isotope": "43Ca", "quadrupole_coupling_size_MHz": 0.867, "highest_NQR_line_MHz": 0.181}, "Ca3": {"Vzz_1e21_V_per_m2": 0.78, "asymmetry": 0.66, "isotope": "43Ca", "quadrupole_coupling_size_MHz": 0.772, "highest_NQR_line_MHz": 0.158}, "Sn": {"Vzz_1e21_V_per_m2": -2.55, "asymmetry": 0.74}, "As1": {"Vzz_1e21_V_per_m2": -22.5, "asymmetry": 0.52, "Vzz_axis": "at 88° to its shortest bond (to Sn)", "isotope": "75As", "quadrupole_coupling_size_MHz": 169, "highest_NQR_line_MHz": 88.4}, "As2": {"Vzz_1e21_V_per_m2": 21.6, "asymmetry": 0.06, "Vzz_axis": "along a (towards a neighbouring Sn)", "isotope": "75As", "quadrupole_coupling_size_MHz": 162, "highest_NQR_line_MHz": 81.2}, "As3": {"Vzz_1e21_V_per_m2": 21.3, "asymmetry": 0.1, "Vzz_axis": "towards a neighbouring Sn", "isotope": "75As", "quadrupole_coupling_size_MHz": 160, "highest_NQR_line_MHz": 80.0}}}, "structure": {"cell": {"a": 11.806, "b": 13.577, "c": 4.124}, "sites": [["Ca", "2a", 0, 0, 0], ["Ca", "4g", 0.1234, 0.2396, 0], ["Ca", "4g", 0.128, 0.5656, 0], ["Sn", "4h", 0.2141, 0.8927, 0.5], ["As", "4g", 0.1259, 0.7982, 0], ["As", "4h", 0.0674, 0.3877, 0.5], ["As", "4h", 0.1693, 0.0808, 0.5]], "relaxed_in": "r²SCAN+rVV10", "starting_structure": "a calculated one from the Materials Project"}, "ground_state": {"method": "r²SCAN+rVV10", "program": "dft", "energy_above_hull_meV_per_atom": 0, "magnetic_order": "none"}, "notes_on_the_results": {"notes": ["By Löwdin's projections, As1's p orbital along the axis of Vzz holds 1.55 electrons, and the two across it 1.16 each on average; As2's p orbital along the axis of Vzz holds 1.11 electrons, and the two across it 1.48 each on average; As3's p orbital along the axis of Vzz holds 1.12 electrons, and the two across it 1.50 each on average. These counts move charge from anions to cations, so they compare only between sites with like neighbours, and to about 0.03 electron. In our tests such counts followed large changes of a gradient, but not always those of about 10%.", "The remaining notes are on the crystal's structure and ground state.", "At its size, the gap in r²SCAN+rVV10 is typically 20 to 40% too narrow, by our tests, and can be under half the real one."]}, "run_times": {"this_property": ["r²SCAN+rVV10 single point with electric field gradients (26 atoms, 72 k-points): 21 s on 16 vCPUs (AMD EPYC).", "r²SCAN+rVV10 single point (26 atoms, 72 k-points): 27 s on 16 vCPUs (AMD EPYC).", "Together these used 13 vCPU-minutes."]}}